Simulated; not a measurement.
{"material": "amorphous La₄₆Hf₄₀Sc₁₄ oxide", "family": "amorphous high-κ oxides", "design": {"base": "La", "second": "Hf", "second_percent": 40, "third": "Sc", "third_percent": 14, "fourth": null, "fourth_percent": 0, "nitrogen": 0}, "nominal_atomic_percent": {"Hf": 14.81, "La": 17.04, "O": 62.96, "Sc": 5.19}, "method": "One cell of this glass, which learned potentials quenched from the melt and DFT then relaxed. One cell's values scatter about the glass's. Springs kept the hot anions from pairing. So fast a quench leaves more disorder than a real glass has, and the composition may really crystallise or unmix. VASP then calculated the cells in r²SCAN+rVV10 at one k-point, without spin. A cell counts as relaxed if no force is over 0.15 eV/Å. A learned potential proposes how the ions follow a strain or a field, and directions in which it slides are pinned. That can leave one cell's modulus a fifth too high. The moduli are Voigt's averages, an upper bound. Neighbours are counted within 1.32 times the cation's usual distance to its three nearest anions, and their means are over the cations. The mean bond length averages each kind of bond's median. The formation energy is from the elements' crystals and molecules, whose runs had their own cutoff and k-meshes, with no correction. The electrons' responses are plain r²SCAN's. The spectrum is of independent electrons on a finer mesh, with the empty bands raised by HSE06's shift. Tauc's line is fitted where α is 30,000 to 200,000 per cm, and no gap is given where it ends well below the cells' lowest transitions. The index is at 633 nm, from ε∞ in a finite field, with that spectrum's dispersion.", "check_against_measurements": {"summary": "Against measurements on dense films and bulk glasses of oxides and oxynitrides, this method's mean error, and its root-mean-square error in a change, were: density 1% low and 5% (45 cases); Young's modulus 18% low and 21% (29 cases); index 1% high and 3% (34 cases); dielectric constant κ 3% low and 37% (76 cases); Tauc gap 13% low and 23% (31 cases, and 1 with no value). Over amorphous materials of all sorts, they were 1% high and 2% for 50 bond lengths, and 1% high and 13% for 53 coordination numbers. No formation energy or thermal conductivity was compared.", "properties": {"density": {"bar": "met", "least_change_taken_as_resolved": "12%"}, "Young's modulus": {"bar": "missed, with an error in a change of 21% (23% among films), against a bar of 11% and 64% for predicting no change", "least_change_taken_as_resolved": "26%"}, "refractive index": {"bar": "missed, with an error in a change of 4.1% among films, against a bar of 3.5% and 19% for predicting no change", "least_change_taken_as_resolved": "7%"}, "dielectric constant κ": {"bar": "missed, with an error in a change of 37% (45% among films), against a bar of 15% and 90% for predicting no change", "least_change_taken_as_resolved": "57%"}, "Tauc gap": {"bar": "missed, with an error in a change of 23%, against a bar of 9% and 39% for predicting no change", "least_change_taken_as_resolved": "26%"}, "mean bond length": {"bar": "missed, with an error in a change of 2.7% among films, against a bar of 2% and 22% for predicting no change", "least_change_taken_as_resolved": "4%"}, "mean coordination number": {"bar": "missed, with an error in a change of 13% (15% among films), against a bar of 10% and 69% for predicting no change", "least_change_taken_as_resolved": "17%"}}}, "known_limit": "In the comparison with measurements, five of nine films with much La or Zr had a calculated κ of 1.6 to 1.8 times the measured one, though two of LaLuO₃ had a third too little. So a rise in κ that comes from adding either may not be real.", "atoms_in_the_cell": {"Hf": 15, "La": 17, "O": 63, "Sc": 5}, "density_g_per_cm3": 6.918, "youngs_modulus_gpa": 86.415, "mean_coordination": 6.243, "mean_bond_length_angstrom": 2.288, "formation_energy_ev_per_atom": -3.743, "static_dielectric_constant": 19.524, "refractive_index": 2.027, "tauc_gap_ev": 5.409, "bulk_modulus_gpa": 84.869, "shear_modulus_gpa": 32.48, "electronic_dielectric_constant": 3.988, "hse06_gap_between_levels_at_gamma_ev": 5.018, "failures": [], "structure_from_the_learned_potential": {"cubic_cell_side_angstrom": 11.48, "positions_angstrom": {"Hf": [[1.138, 0.485, 9.648], [6.642, 9.106, 11.388], [4.558, 5.552, 5.37], [2.855, 8.339, 5.844], [1.464, 11.357, 6.521], [4.663, 11.171, 5.247], [3.314, 5.566, 11.002], [3.17, 2.322, 3.926], [10.151, 4.267, 3.959], [3.844, 1.909, 0.404], [6.832, 1.29, 7.261], [0.208, 4.729, 10.192], [9.506, 7.098, 9.657], [7.611, 9.635, 5.146], [7.958, 6.619, 2.495]], "La": [[3.915, 3.033, 8.274], [9.188, 10.436, 8.573], [8.434, 4.106, 7.447], [1.364, 10.36, 3.333], [6.173, 7.104, 8.491], [0.328, 4.878, 6.768], [6.815, 3.415, 3.503], [3.146, 8.922, 0.005], [10.582, 8.062, 5.535], [9.987, 9.641, 1.308], [6.578, 11.445, 2.315], [0.77, 8.53, 8.871], [0.445, 6.654, 2.222], [4.543, 10.836, 8.753], [0.51, 2.165, 1.623], [9.561, 1.04, 5.116], [4.651, 8.045, 2.835]], "O": [[6.804, 7.846, 1.43], [11.196, 8.773, 3.311], [3.181, 4.646, 6.628], [4.509, 5.406, 9.287], [2.296, 10.385, 9.858], [2.963, 1.396, 2.171], [5.18, 1.157, 3.952], [2.151, 8.542, 1.977], [8.375, 7.94, 4.195], [1.119, 9.43, 5.717], [6.397, 2.804, 8.561], [6.831, 0.12, 9.153], [5.905, 9.9, 4.019], [9.646, 7.192, 1.757], [11.301, 6.251, 8.903], [3.478, 9.629, 4.344], [7.422, 2.447, 5.736], [1.518, 7.121, 6.922], [2.837, 0.76, 5.138], [10.647, 3.67, 8.58], [8.065, 5.892, 8.901], [2.594, 7.264, 9.802], [3.287, 6.888, 4.466], [9.039, 2.586, 3.27], [6.452, 10.92, 6.352], [0.235, 0.414, 5.119], [1.994, 1.298, 8.026], [7.918, 8.424, 9.946], [7.617, 4.833, 1.602], [5.078, 9.939, 1.055], [9.93, 5.57, 10.977], [10.933, 3.081, 11.169], [3.373, 10.158, 6.856], [5.206, 8.93, 9.932], [4.779, 1.167, 7.011], [8.398, 10.926, 3.672], [6.281, 5.307, 6.491], [9.429, 5.964, 6.38], [9.233, 10.254, 6.188], [8.379, 5.162, 4.056], [3.817, 3.803, 0.309], [10.735, 4.374, 2.045], [8.303, 2.69, 10.816], [10.429, 3.331, 5.701], [5.837, 1.708, 0.835], [11.433, 11.396, 1.799], [10.719, 8.573, 10.726], [1.997, 4.505, 9.156], [4.471, 1.387, 10.022], [4.471, 3.88, 4.213], [10.655, 0.417, 10.112], [11.397, 5.861, 4.433], [1.396, 3.069, 3.66], [8.886, 1.378, 7.857], [6.025, 6.363, 3.971], [1.914, 1.559, 11.153], [0.264, 10.765, 8.046], [4.13, 6.877, 0.698], [10.048, 8.347, 8.053], [1.388, 5.488, 0.221], [4.234, 7.235, 6.933], [7.876, 10.522, 0.512], [7.129, 8.164, 6.559]], "Sc": [[2.954, 6.126, 8.12], [7.624, 6.519, 5.521], [9.828, 2.154, 9.66], [6.596, 1.753, 10.35], [9.209, 4.109, 0.613]]}}, "structure_relaxed_by_dft": {"cubic_cell_side_angstrom": 11.461, "positions_angstrom": {"Hf": [[1.116, 0.48, 9.631], [6.627, 9.111, 11.359], [4.559, 5.548, 5.348], [2.856, 8.322, 5.833], [1.468, 11.342, 6.514], [4.66, 11.166, 5.233], [3.322, 5.551, 10.989], [3.158, 2.336, 3.943], [10.146, 4.264, 3.965], [3.826, 1.886, 0.418], [6.817, 1.297, 7.251], [0.212, 4.715, 10.181], [9.5, 7.078, 9.649], [7.6, 9.618, 5.128], [7.93, 6.616, 2.491]], "La": [[3.904, 3.02, 8.281], [9.166, 10.407, 8.565], [8.427, 4.094, 7.441], [1.353, 10.346, 3.337], [6.177, 7.075, 8.485], [0.399, 4.803, 6.765], [6.801, 3.404, 3.499], [3.146, 8.897, 11.447], [10.57, 8.037, 5.532], [9.946, 9.65, 1.307], [6.56, 11.425, 2.303], [0.765, 8.509, 8.839], [0.438, 6.656, 2.201], [4.54, 10.823, 8.731], [0.503, 2.164, 1.637], [9.547, 1.036, 5.111], [4.63, 8.038, 2.832]], "O": [[6.799, 7.885, 1.444], [11.171, 8.768, 3.299], [3.167, 4.621, 6.605], [4.51, 5.392, 9.269], [2.284, 10.363, 9.84], [2.93, 1.413, 2.188], [5.168, 1.17, 3.94], [2.149, 8.525, 1.966], [8.366, 7.925, 4.192], [1.12, 9.415, 5.717], [6.373, 2.8, 8.553], [6.822, 0.12, 9.134], [5.892, 9.883, 4.008], [9.614, 7.198, 1.744], [11.287, 6.23, 8.883], [3.476, 9.616, 4.336], [7.412, 2.442, 5.715], [1.523, 7.105, 6.919], [2.829, 0.759, 5.133], [10.654, 3.646, 8.578], [8.061, 5.861, 8.911], [2.586, 7.237, 9.79], [3.276, 6.876, 4.452], [9.054, 2.576, 3.256], [6.447, 10.915, 6.335], [0.243, 0.417, 5.104], [1.994, 1.301, 8.022], [7.914, 8.401, 9.94], [7.595, 4.837, 1.59], [5.06, 9.961, 1.013], [9.935, 5.564, 10.977], [10.911, 3.065, 11.16], [3.36, 10.141, 6.846], [5.2, 8.899, 9.895], [4.764, 1.166, 6.99], [8.381, 10.909, 3.65], [6.273, 5.291, 6.48], [9.393, 5.948, 6.366], [9.22, 10.233, 6.171], [8.368, 5.154, 4.04], [3.817, 3.777, 0.284], [10.715, 4.383, 2.044], [8.282, 2.713, 10.771], [10.413, 3.32, 5.711], [5.827, 1.73, 0.867], [11.406, 11.386, 1.802], [10.715, 8.558, 10.706], [1.991, 4.496, 9.122], [4.474, 1.362, 10.023], [4.469, 3.885, 4.185], [10.615, 0.397, 10.104], [11.381, 5.858, 4.424], [1.373, 3.077, 3.703], [8.868, 1.384, 7.84], [6.013, 6.354, 3.962], [1.906, 1.554, 11.134], [0.253, 10.756, 8.032], [4.139, 6.857, 0.709], [10.022, 8.319, 8.033], [1.401, 5.456, 0.233], [4.236, 7.214, 6.908], [7.852, 10.549, 0.466], [7.108, 8.156, 6.552]], "Sc": [[2.969, 6.112, 8.107], [7.61, 6.507, 5.514], [9.813, 2.139, 9.651], [6.582, 1.751, 10.352], [9.186, 4.104, 0.613]]}}, "run_times": ["melt and quench on the learned potential PET-MAD-S 1.6 (with VASP's single points, to correct its pressure), 6 runs (97 to 100 atoms): 4,111 to 6,895 s each on 4 vCPUs (Intel Xeon).", "r²SCAN+rVV10 relaxation in VASP, 6 runs (97 to 100 atoms): 501 to 3,498 s each on 16 vCPUs (AMD EPYC, Intel Xeon).", "r²SCAN response to a field in VASP, 4 runs (97 to 100 atoms): 3,289 to 3,786 s each on 16 vCPUs (AMD EPYC).", "r²SCAN+rVV10 force constants in VASP, 4 runs (97 to 100 atoms): 905 to 1,857 s each on 16 vCPUs (AMD EPYC, Intel Xeon).", "r²SCAN+rVV10 elastic constants in VASP, 6 runs (97 to 100 atoms): 1,576 to 3,938 s each on 16 vCPUs (AMD EPYC).", "HSE06 levels in VASP, 4 runs (97 to 100 atoms): 358 to 601 s each on 16 vCPUs (AMD EPYC, Intel Xeon).", "r²SCAN optical spectrum in VASP, 4 runs (97 to 100 atoms): 783 to 1,439 s each on 16 vCPUs (AMD EPYC, Intel Xeon)."]}